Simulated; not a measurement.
{"material": "amorphous In₇₉Zn₂₁ oxide", "nominal_atomic_percent": {"In": 32.99, "O": 58.25, "Zn": 8.77}, "how_its_cells_were_made": "The learned potential PET-MAD-S 1.6 cooled 6 melts of about 102 atoms (starting temperature 3200 to 3900 K) at 71 to 85 K/ps, with its pressure corrected to DFT's, to 45% of their starting temperature, and then to 300 K in a few ps. VASP, in r²SCAN+rVV10 without spin, then relaxed each glass's atoms and volume at 0 K. Springs kept the hot anions from pairing. So fast a quench leaves more disorder than a real glass has, and the composition may really crystallise or unmix.", "cell": "Number 5 of 6. One cell's values scatter about the glass's.", "atoms_in_the_cell": {"In": 32, "O": 57, "Zn": 9}, "structure": {"method": "A learned potential's quench, last relaxed in r²SCAN+rVV10 by our DFT code.", "cubic_cell_side_angstrom": 10.818, "positions_angstrom": {"In": [[3.05, 8.2, 3.45], [4.12, 3.29, 7.37], [9.32, 4.8, 7.38], [5.99, 8.38, 1.13], [8.3, 5.03, 2.12], [5.23, 5.62, 1.63], [2.46, 10.38, 1.0], [10.77, 5.1, 4.33], [6.44, 7.61, 7.61], [1.12, 9.42, 6.56], [4.11, 10.68, 6.2], [0.85, 10.64, 3.94], [1.38, 2.67, 6.06], [5.84, 2.84, 3.93], [8.79, 7.74, 5.04], [0.83, 7.28, 9.58], [6.46, 0.1, 9.41], [2.8, 6.45, 6.86], [0.04, 2.1, 1.62], [2.26, 0.85, 8.89], [9.86, 1.2, 7.56], [4.61, 2.42, 0.02], [8.97, 2.33, 4.45], [8.42, 10.69, 2.35], [1.63, 5.45, 1.32], [10.63, 7.86, 2.43], [7.01, 10.39, 5.66], [3.88, 8.77, 9.41], [1.32, 3.96, 9.33], [5.43, 0.29, 2.61], [10.12, 10.3, 10.42], [8.87, 6.37, 10.29]], "O": [[3.1, 1.65, 6.74], [5.99, 8.91, 9.31], [8.65, 2.94, 8.26], [10.54, 5.36, 9.0], [7.69, 6.03, 8.52], [6.46, 4.56, 2.89], [8.05, 8.79, 6.75], [2.27, 5.72, 10.09], [6.86, 6.63, 5.71], [1.83, 1.16, 2.49], [2.6, 9.68, 4.98], [5.95, 0.68, 7.38], [9.78, 3.73, 2.92], [3.55, 6.77, 5.0], [5.2, 4.49, 10.64], [7.35, 3.34, 5.39], [10.03, 0.93, 3.27], [1.05, 0.64, 10.67], [4.1, 9.64, 2.13], [9.27, 6.5, 3.32], [1.34, 6.45, 3.19], [3.98, 0.28, 10.33], [8.54, 0.05, 9.03], [1.16, 3.53, 0.66], [4.61, 3.97, 5.26], [5.98, 3.98, 7.72], [9.63, 9.35, 1.4], [8.48, 0.98, 6.04], [10.73, 6.55, 0.72], [4.39, 6.92, 8.14], [0.75, 2.28, 8.21], [3.22, 2.81, 9.33], [0.59, 0.71, 5.85], [4.48, 7.26, 0.24], [8.31, 4.37, 0.08], [3.4, 4.72, 2.25], [4.58, 2.17, 2.13], [1.31, 7.59, 7.55], [6.68, 10.31, 1.06], [7.31, 6.72, 0.98], [0.09, 10.24, 8.21], [2.98, 9.96, 7.85], [1.75, 3.74, 4.25], [1.46, 9.17, 2.45], [9.25, 1.26, 0.62], [7.61, 9.32, 3.91], [9.91, 6.17, 5.95], [10.64, 8.87, 4.78], [2.06, 8.78, 10.39], [9.73, 8.2, 9.64], [5.3, 0.74, 4.65], [10.24, 3.48, 5.82], [2.32, 4.46, 7.23], [7.31, 1.52, 3.1], [5.07, 7.36, 2.89], [6.48, 2.06, 10.06], [5.4, 8.97, 6.08]], "Zn": [[7.09, 2.29, 7.13], [5.56, 7.6, 4.69], [6.3, 4.87, 5.93], [3.28, 5.01, 4.22], [2.76, 2.83, 2.68], [8.41, 2.49, 10.26], [6.78, 4.43, 9.46], [4.16, 5.84, 9.74], [9.22, 9.17, 8.09]]}}, "density": {"method": "The volume that VASP's r²SCAN+rVV10 gave after the learned potential's quench.", "known_error": "It was 4% from the measured density (root mean square) in 45 oxide glasses and dense films.", "g_per_cm3": 6.79}, "thermal_conductivity": {"method": "Calculated by the harmonic theory of Allen and Feldman, in r²SCAN+rVV10 without spin, by our plane-wave PAW DFT code. That relaxed the cell's atoms again at its volume, to 0.003 eV/Å, and found its force constants by perturbation theory, at 500 eV and Γ. They were interpolated to 4×4×4 wavevectors, with the long-ranged forces of the Born charges. A mode's diffusivity sums its couplings to the others by the heat flux, and we gave that sum's delta function a Gaussian's standard deviation of 0.97 meV, which is four spacings of the lower half of the modes. The modes have Bose–Einstein statistics, and the structure is frozen at every temperature. Anharmonicity, the long free paths of sound waves, any electrons' heat and a film's interfaces are left out.", "known_error": "It usually reads low, and it failed its check on films. For about 55 bulk oxide glasses at room temperature, it gave a median 0.8 of the measured value, and 0.65 to 1.1 for eight in ten. About a quarter of those were measured as diffusivities, which we multiplied by our own heat capacities. For 19 oxide and nitride films the median was 0.8 too, but that range was 0.5 to 1.6, and it predicted the changes between one laboratory's films no better than assuming none. In–Zn and In–Ga–Zn oxides read 0.45 to 0.75, and no oxide of Hf or Zr could be checked. Other temperatures are nearly unchecked, and the cold values can be much lower still, as Si₃N₄'s was at 100 K.", "at_300_k_w_per_m_k": 0.827, "along_x_y_and_z_at_300_k_w_per_m_k": [0.829, 0.854, 0.799], "by_temperature_w_per_m_k": {"100 K": 0.466, "150 K": 0.615, "200 K": 0.715, "250 K": 0.782, "300 K": 0.827, "400 K": 0.881, "500 K": 0.91, "600 K": 0.926}}, "dielectric_response": {"method": "Perturbation theory in r²SCAN+rVV10 by our DFT code, on a shifted 2×2×2 mesh, with the ions' part from the harmonic modes at Γ. One soft mode can dominate that part in a cell.", "known_error": "These weren't themselves checked against measurements. In 356 oxide cells both constants were a median 2% above those of a method in VASP, whose static constant erred by about 25% against measured oxides. That one was 1.6 to 1.8 times too high for five of nine films with much La or Zr, and only 0.4 to 0.6 of the four highest measured constants, those of Nb₂O₅, SrTa₂O₆, LaLuO₃ and a bismuth borate.", "electronic_dielectric_constant": 4.56, "static_dielectric_constant": 15.1, "mean_born_charges_e": {"In": 3.27, "O": -2.17, "Zn": 2.12}}, "run_times": ["r²SCAN+rVV10 relaxation, perturbation theory with a field and Allen–Feldman sums in our DFT code (98 atoms): 647 s on 16 vCPUs (AMD EPYC)."]}